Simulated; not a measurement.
{"formula": "Mo", "space_group": "Im-3m", "property": "sound speeds, the Debye temperature, and rough estimates of the thermal conductivity", "method": {"name": "Christoffel's equation for sound, starting from the crystal as relaxed in optB86b-vdW", "program": "VASP 6.6.1", "run_in": "optB86b-vdW", "by_quantity": ["Debye temperature, longitudinal speed of sound, transverse speed of sound: optB86b-vdW, from the elastic constants"], "in_general": "The elastic constants, from strained cells in the ground state's own method, give the speeds and the Debye temperature. Cahill's model gives the conductivity of a glass, and Slack's formula a rough one for the crystal, with no scattering calculated and the anharmonicity guessed from Poisson's ratio. In our test on 51 measured crystals, with r²SCAN's elastic constants, Slack's was typically off by a factor of 2.6, either way. The ground state's own program gives the stresses. Our own scripts fit the elastic constants to them, and apply the published formulas."}, "values": {"longitudinal_sound_speed_of_a_polycrystal_in_km/s": 6.5, "shear_sound_speed_of_a_polycrystal_in_km/s": 3.45, "Debye_mean_of_the_sound_speeds_in_km/s": 3.84, "highest_sound_speed_in_any_direction_in_km/s": 6.82, "lowest_sound_speed_in_any_direction_in_km/s": 3.19, "acoustic_impedance_of_a_polycrystal_in_MRayl": 66.5, "Debye_temperature_from_the_elastic_constants_in_K": 458, "least_lattice_thermal_conductivity_at_300_K_by_Cahill's_model_in_W/(m_K)": 1.02, "lattice_thermal_conductivity_at_300_K_by_Slack's_formula_in_W/(m_K)": null}, "structure": {"cell": {"a": 3.146}, "sites": [["Mo", "2a", 0, 0, 0]], "relaxed_in": "optB86b-vdW", "starting_structure": "a measured one from the Crystallography Open Database"}, "notes_on_the_results": {"notes": ["Sound, from the elastic constants by VASP's optB86b-vdW: in a polycrystal 6.50 km/s lengthwise and 3.45 in shear, from a bulk modulus of 270 GPa, a shear modulus of 122 GPa and a density of 10.23 g/cm³. Its acoustic impedance is 66.5 MRayl.", "The three waves' speeds in km/s are 6.82, 3.19 and 3.19 along a. Over all directions they range from 3.19 to 6.82.", "Debye temperature: 458 K, from a mean speed of 3.84 km/s, which is over the single crystal's directions and weights the slowest waves most.", "Cahill's model gives 1.02 W/(m K) at 300 K for the conductivity that its lattice would have as a glass, which is roughly the least that it could have.", "In optB86b-vdW it is a metal, whose electrons carry and scatter heat, so Slack's estimate is left out."]}, "run_times": {"this_calculation": ["The learned potential PET-OMat, finite-difference Hessian to precondition DFT's relaxation, 2 runs (1 atom): 1 s each on 4 vCPUs (Intel Xeon).", "VASP, optB86b-vdW relaxation in a fixed cell for the elastic constants, 2 runs (1 atom, 30×30×30 k-mesh, 1 step): 72 to 86 s each on 16 vCPUs (Intel Xeon).", "Together these used 42 vCPU-minutes."]}}